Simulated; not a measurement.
{"formula": "Mg3CuAg2In3", "space_group": "P-62m", "property": "relaxed structure and formation energy", "method": {"name": "r²SCAN", "program": "dft", "known_error": "On alloys and other crystals with few anions or none in our tests, it missed measured formation enthalpies by 0.05 eV per atom and volumes by 1.5% on average. Its competing phases and elements may have used any of our builds. Put on one zero, their energies agreed within 0.13 meV per atom in nine of ten, but about one magnetic run in fifty ended in another state."}, "notes": ["A learned potential took the relaxation's first steps, and DFT finished it. No distortion of lower symmetry was looked for, except any that an order of spins or orbitals brings, so the crystal may be unstable against one.", "The hull is built from a list of measured and predicted phases of these elements, in the same method. Most of those were relaxed by a learned potential and then loosely by DFT, which in a few left the potential's cell as it was.", "In our tests the cohesive energies of 22 transition metals missed by 0.4 eV per atom on average, and a compound carries its elements' errors in proportion.", "The states at the Fermi level are averaged over about 0.1 eV.", "The formation energy is relative to hcp Mg, fcc Cu, fcc Ag and tetragonal In.", "Our list of phases has no other structure of this formula, so none was compared."], "structure": {"cell": {"a": 7.806, "c": 3.324}, "sites": [["Mg", "3f", 0.3782, 0, 0], ["Cu", "1a", 0, 0, 0], ["Ag", "2d", "1/3", "2/3", 0.5], ["In", "3g", 0.7257, 0, 0.5]], "relaxed_in": "r²SCAN", "before_relaxation": {"source": "a calculated one from the Alexandria database", "space_group": "P-62m", "cell": {"a": 7.815, "c": 3.464}, "sites": [["Mg", "3f", 0.3806, 0, 0], ["Cu", "1a", 0, 0, 0], ["Ag", "2d", "1/3", "2/3", 0.5], ["In", "3g", 0.7303, 0, 0.5]]}}, "values": {"formation_energy_eV_per_atom": -0.157, "energy_above_hull_meV_per_atom": 0, "cohesive_energy_eV_per_atom": 2.6, "band_gap_eV": 0.0, "states_at_fermi_level_per_eV_per_atom": 0.29, "unenhanced_sommerfeld_coefficient_mJ_per_K2_per_mol_of_atoms": 0.68, "density_g_per_cm3": 6.6, "volume_Å3_per_atom": 19.49, "magnetic_order": "none", "dimensions_of_bonding": 3, "is_polar": false, "nearest_neighbours_Å": {"Cu–In": 2.71, "Ag–In": 2.86, "Mg–Cu": 2.95}, "neighbours": {"Mg": "1 Cu at 2.95 Å, 4 Ag at 2.96 Å, 6 In (4 at 3.12 and 2 at 3.18 Å) and 2 Mg at 3.32 Å", "Cu": "6 In at 2.71 Å and 3 Mg at 2.95 Å", "Ag": "3 In at 2.86 Å, 6 Mg at 2.96 Å and 2 Ag at 3.32 Å", "In": "2 Cu at 2.71 Å, 2 Ag at 2.86 Å, 6 Mg (4 at 3.12 and 2 at 3.18 Å) and 2 In at 3.32 Å"}, "shortest_distances_of_other_pairs_Å": {"Cu–Cu": 3.32}, "lowest_mixture_of_other_formulas": [{"formula": "MgAgIn", "space_group": "P-62m", "share_of_atoms": 0.417, "formation_energy_eV_per_atom": -0.159, "structure_is_from": "Alexandria"}, {"formula": "MgCu2In2", "space_group": "P-3m1", "share_of_atoms": 0.278, "formation_energy_eV_per_atom": -0.12, "structure_is_by_analogy": true}, {"formula": "Mg5Ag6In", "space_group": "Immm", "share_of_atoms": 0.167, "formation_energy_eV_per_atom": -0.198, "structure_is_from": "Alexandria"}, {"formula": "MgIn", "space_group": "P4/mmm", "share_of_atoms": 0.139, "formation_energy_eV_per_atom": -0.136, "structure_is_from": "the Materials Project"}], "energy_above_that_mixture_meV_per_atom": -5}, "notes_on_the_results": {"notes": ["The relaxed crystal is itself among the listed phases, one from Alexandria.", "No lower state came from starting with parallel spins."]}, "run_times": {"relaxation_and_ground_state": ["The learned potential PET-MAD, first guess at the structure, which DFT may not use (9 atoms): 15 s on 4 vCPUs (AMD EPYC).", "r²SCAN single point, 5 runs (9 atoms): from 9 s (275 k-points, light settings) to 20 s (735 k-points) on 4 vCPUs (AMD EPYC), summing to 72 s.", "r²SCAN relaxation (9 atoms, 275 k-points, 5 steps): 20 s on 4 vCPUs (AMD EPYC).", "r²SCAN relaxation (9 atoms, 735 k-points, 5 steps): 14 s on 16 vCPUs (AMD EPYC).", "r²SCAN single point with band energies (9 atoms, 300 k-points, bands at 144 k-points): 17 s on 16 vCPUs (AMD EPYC).", "Together these used 15 vCPU-minutes."]}}